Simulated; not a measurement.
{"fragment": "CH", "formula": "CH", "face": "tetragonal MoSi₂(110)", "about": "Part of a network of reactions for the thermal atomic layer deposition of MoSi2 on itself. The slab was cut from the crystal at rev-vdW-DF2's lattice (a = 3.215, c = 7.867 Å), and is 6.8 Å thick, with its lowest 50% of atoms held and Mo and Si outermost. In rev-vdW-DF2 its surface energy is 8% above that of the lowest face that was tried, (112), at chemical potentials midway between those of the film's equilibria with its two neighbouring solids. In rev-vdW-DF2's tests of this slab with Cl, CO and an adatom, a finer k-mesh than the energies' moved an energy of adsorption by up to 0.005 eV (0.2%), a wider cell (where the site was the same) by 0.007 eV (0.3%), and more held layers by 0.04 eV (2.1%), where the percentages are of those energies' mean size. The film is taken to be this form of the crystal, though it may grow in another, or be amorphous.", "method": "Plane-wave PAW DFT. rev-vdW-DF2 made the structures and vibrations, from starts that learned potentials proposed, and r²SCAN+rVV10, optB88-vdW and RPBE are single points on those structures. optB88-vdW is close kin to rev-vdW-DF2, so their agreement shows little, and RPBE has no dispersion, so it binds large fragments too weakly. A star marks what is adsorbed. Each fragment is alone in its cell on a clean face, where a film that grows is crowded and rough. Energies are electronic, with no zero-point energy unless they say so. The slab is Mo28Si56, with its lowest 42 atoms held, in a cell of 1.25 nm² by 22.5 Å, with a dipole correction. Its k-mesh is 2×2 shifted for structures and 3×3 for energies, which are extrapolated from a Gaussian smearing of 0.2 eV. Each energy had a search for lower electronic states. rev-vdW-DF2's also tested for a magnet, and the other methods have spin only where it found one. Free molecules and solids were relaxed in rev-vdW-DF2 too, in cells and meshes of their own, and each method has one cutoff for them and the slab. Atoms count as bonded within 1.22 times the sum of their covalent radii plus 0.1 Å, and hollows of different stacking aren't told apart. Wavenumbers are with the slab held still, so by the reduced mass the stretch of a bond to one of its atoms is too low, by up to about half where that atom is much the lighter.", "search": "The learned potential PET-MAD relaxed 32 starts, which were made by docking it at random sites. It then tried 16 changes to the lowest. Another learned potential relaxed 48 more starts. DFT relaxed 2 of the proposed structures.", "known_errors": ["Against 9 binding energies of H, O and small molecules on Ru, Rh and Ir, derived from measurements, the mean absolute error was 0.33 eV (29% of the mean size) in rev-vdW-DF2, 0.49 (43%) in r²SCAN+rVV10, 0.33 (29%) in optB88-vdW and 0.29 (25%) in RPBE. In rev-vdW-DF2, all of them were too strong. RPBE's error is mostly that of NH₃ and two alkanes, which it binds too weakly or not at all. In rev-vdW-DF2, 7 differences between them of over 0.2 eV (0.61 on average) were 25% off, and 100% had the right sign. So rev-vdW-DF2 missed our pass mark (0.2 eV and 25%, with differences under 50% off and 85% right in sign). Trends between faces are barely tested. No measured case had a halogen, a precursor or a large ligand, or was on Mo or a compound.", "A random 75 early fragments were searched again, about three times as hard and from another seed. In rev-vdW-DF2 that found a state over 0.1 eV lower (3% of a mean formation energy) in 6 of them, by at most 0.8 eV. The larger ones among them had had about 50 to 65 starts on PET-MAD, where later ones have 112."], "formation_energy_eV": {"reaction": "CH4(g) → CH* + 1.5 H2(g)", "rev-vdW-DF2": 0.3, "r²SCAN+rVV10": 0.25, "optB88-vdW": 0.3, "RPBE": 0.74, "range": "0.49 eV, 123% of their mean size (0.05 eV without RPBE)", "signs": "agree"}, "in_rev-vdW-DF2": {"bonded": "C to 2 Mo and 2 Si", "bonds_to_the_slab_Å": {"C1–Si(s)": [1.83, 1.83], "C1–Mo(s)": [2.46, 2.46]}, "own_bonds_Å": {"C1–H2": 1.1}, "bader_charge_e": -1.76, "bader_charges_e": {"C1": -1.83, "H2": 0.07}, "work_function_eV": {"clean": 4.45, "with_it": 4.39}, "d_band_centre_of_the_bonded_atoms_when_clean_eV": -0.11, "largest_move_of_a_slab_atom_Å": 0.26, "wavenumbers_cm-1": "282 563 686 695 875 3021", "poses_and_their_eV_above_it_on_the_structures_mesh": [["C to 2 Mo and 2 Si", 0.0], ["C to 2 Mo and 2 Si", 0.08]], "structure_Å": "C1 0.00 0.00 0.94; H2 0.00 0.00 2.03; Si(s) -0.48 1.50 0.00; Si(s) 0.48 -1.50 0.00; Mo(s) -2.11 -0.76 -0.08; Mo(s) 2.10 0.76 -0.08"}, "run_times": ["a search for a fragment's poses with the learned potential PET-MAD (86 atoms): 83 s on 16 vCPUs (AMD EPYC).", "relaxations with a learned potential, and not DFT (86 atoms): 5 s on one shared H100.", "rev-vdW-DF2 relaxation of a slab, 3 runs (84 to 86 atoms): 23 to 111 s each on 16 vCPUs (AMD EPYC, Intel Xeon).", "rev-vdW-DF2 single point on a slab, with a search for lower electronic states, 3 runs (84 to 86 atoms): 35 to 427 s each on 16 vCPUs (AMD EPYC, Intel Xeon).", "r²SCAN+rVV10 single point on a slab, with a search for lower electronic states, 2 runs (84 to 86 atoms): 117 to 251 s each on 16 vCPUs (AMD EPYC, Intel Xeon).", "optB88-vdW single point on a slab, with a search for lower electronic states, 2 runs (84 to 86 atoms): 63 to 132 s each on 16 vCPUs (Intel Xeon).", "RPBE single point on a slab, with a search for lower electronic states, 2 runs (84 to 86 atoms): 33 to 101 s each on 16 vCPUs (AMD EPYC, Intel Xeon).", "rev-vdW-DF2 force constants of an adsorbate by finite differences in the DFT code (86 atoms): 259 s on 16 vCPUs (AMD EPYC)."]}